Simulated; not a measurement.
{"material": "amorphous Al₀.₅Hf₀.₅O₁.₅N₀.₁₇ on 4H-SiC", "family": "amorphous insulators on GaN and silicon carbide", "design": {"channel": "4H-SiC", "host": "Al", "guest": "Hf", "share": 0.5, "nitrogen": 0.1}, "what": "one cell of amorphous Al₀.₅Hf₀.₅O₁.₅N₀.₁₇", "formula": "Al21Hf21N7O63", "method": "Quenched from the melt with the learned potential PET-MAD, which also gave the vibrations, and relaxed with its cell in r²SCAN (our DFT code). The gap with vibrations is from one snapshot, so its difference from the gap at rest is noisy. A gap is at Γ. It passes over one filled level for every 20 anions, and up to as many empty ones that are spread over fewer than ten atoms. The optical permittivity is from r²SCAN in VASP.", "check_against_measurements": {"summary": "Barriers for holes were compared with 18 photoemission values from three groups, mostly of simple oxides on GaN. A change of insulator within one group's values was 0.63 eV off, against 1.03 eV for predicting no change, but among the metal oxides alone it was hardly better than predicting no change. Barriers for electrons failed the same check (1.6 eV off, no better than no change), and oxynitrides, the interface's own dipole and the other properties are unchecked.", "properties": {"barrier for holes": {"bar": "missed, with an error in a change of 0.63 eV, where 0.5 was allowed and predicting no change gives 1.03", "least_change_taken_as_resolved": "0.65 eV"}}, "failed": {"barrier for electrons": "an error in a change of 1.63 eV, against a bar of 0.50 and 1.60 for predicting no change"}}, "known_limit": "Against 12 measured cases on GaN and SiC, ten of this method's conduction edges were within about 0.8 eV, as often high as low. MgO's was about 3 eV too low, and that of an oxide of Al and Ti 1.5 eV too high. So a change in the barrier for electrons between insulators was no better than predicting none.", "caveats": ["By our own rule, a cell is partly crystallised if its cations' strongest Bragg peak is over half a perfect crystal's. Glassy ones have 0.15 to 0.4 of it, and some lie between.", "The hybrid's gaps of these glasses can miss those of real films by about 2 eV either way. Silica's is 9.9 eV against a measured 8.9 (Afanas'ev and Stesmans, 2000), and MgO's barriers on GaN are 2.3 eV for holes and 0.1 for electrons, against a measured 1.2 and 2.8 (Supardan and colleagues, 2019)."], "quench_ps": 14.1, "partly_crystallised": false, "density_g_cm3": 6.513, "optical_permittivity_zz": 3.642, "gap_ev": {"r2scan": 4.108, "hse06": 5.085, "dielectric_dependent_pbe0": 6.053, "dielectric_dependent_pbe0_with_vibrations": 5.919}, "cations": {"Al": {"anions_around": 4.286, "median_bond_angstrom": 1.786}, "Hf": {"anions_around": 6.381, "median_bond_angstrom": 2.137}}, "largest_force_left_ev_angstrom": 0.027, "structure_from_learned_potential": {"lattice_angstrom": [[11.139, 0.0, 0.0], [0.0, 11.139, 0.0], [0.0, 0.0, 11.139]], "sites_fractional": [["O", 0.9026, 0.6592, 0.8924], ["O", 0.8752, 0.0903, 0.836], ["O", 0.0023, 0.7317, 0.4313], ["Al", 0.9918, 0.3342, 0.1484], ["O", 0.9295, 0.4859, 0.4791], ["Hf", 0.0644, 0.7143, 0.7795], ["Hf", 0.2582, 0.4902, 0.8128], ["O", 0.7825, 0.9396, 0.0017], ["Hf", 0.9426, 0.427, 0.9021], ["O", 0.234, 0.3119, 0.7878], ["O", 0.4841, 0.8187, 0.7299], ["O", 0.931, 0.6939, 0.6659], ["N", 0.1028, 0.0596, 0.983], ["O", 0.5387, 0.5056, 0.9906], ["O", 0.443, 0.0405, 0.7097], ["Hf", 0.4066, 0.8579, 0.1563], ["Al", 0.1392, 0.9014, 0.9476], ["Hf", 0.4163, 0.4606, 0.1149], ["O", 0.3079, 0.9155, 0.5484], ["Hf", 0.8295, 0.2203, 0.7021], ["O", 0.2742, 0.5042, 0.0017], ["Al", 0.7957, 0.7013, 0.7679], ["Al", 0.8636, 0.7541, 0.5206], ["Al", 0.5166, 0.6513, 0.9188], ["O", 0.9742, 0.8237, 0.1148], ["O", 0.6929, 0.5038, 0.408], ["O", 0.5858, 0.0842, 0.3481], ["O", 0.7597, 0.7278, 0.1251], ["Al", 0.4543, 0.9163, 0.6057], ["O", 0.1455, 0.7299, 0.9646], ["N", 0.0979, 0.3902, 0.3277], ["O", 0.2449, 0.899, 0.8119], ["Al", 0.831, 0.8754, 0.1364], ["O", 0.6942, 0.0902, 0.6691], ["N", 0.9708, 0.1619, 0.5935], ["O", 0.461, 0.2572, 0.7149], ["Hf", 0.6599, 0.4359, 0.8536], ["O", 0.7788, 0.9709, 0.2505], ["Al", 0.4736, 0.3834, 0.6211], ["N", 0.728, 0.6768, 0.6042], ["O", 0.4786, 0.7917, 0.9804], ["Al", 0.5706, 0.4199, 0.3637], ["O", 0.2063, 0.1125, 0.6848], ["O", 0.0062, 0.8747, 0.8526], ["O", 0.0089, 0.4771, 0.0662], ["Hf", 0.3815, 0.6483, 0.3365], ["Al", 0.9458, 0.0375, 0.4872], ["Al", 0.7198, 0.9394, 0.6291], ["Al", 0.2114, 0.6378, 0.0747], ["N", 0.4395, 0.6629, 0.5125], ["O", 0.7825, 0.4664, 0.9722], ["O", 0.3554, 0.0426, 0.2076], ["Hf", 0.4174, 0.9292, 0.8711], ["O", 0.3561, 0.6685, 0.1396], ["Al", 0.2277, 0.3281, 0.2312], ["Hf", 0.5556, 0.6544, 0.6579], ["O", 0.7676, 0.8635, 0.7633], ["O", 0.3511, 0.1163, 0.9087], ["O", 0.7873, 0.308, 0.5402], ["O", 0.7534, 0.7636, 0.3824], ["O", 0.0829, 0.523, 0.8263], ["O", 0.8478, 0.9181, 0.5364], ["O", 0.2143, 0.5935, 0.4492], ["O", 0.8746, 0.1345, 0.3866], ["Hf", 0.2549, 0.1186, 0.0607], ["Al", 0.3282, 0.1816, 0.7663], ["O", 0.1066, 0.6373, 0.1926], ["O", 0.4222, 0.589, 0.8061], ["O", 0.2191, 0.6487, 0.7074], ["O", 0.5982, 0.2958, 0.2756], ["O", 0.9326, 0.2727, 0.0128], ["Hf", 0.7707, 0.4905, 0.5764], ["O", 0.7005, 0.1551, 0.0982], ["Al", 0.8629, 0.9387, 0.8654], ["O", 0.6543, 0.6457, 0.836], ["Hf", 0.6353, 0.9098, 0.3386], ["O", 0.5308, 0.766, 0.285], ["O", 0.4589, 0.3679, 0.4627], ["Hf", 0.1541, 0.84, 0.4439], ["O", 0.8275, 0.4237, 0.7461], ["O", 0.293, 0.8071, 0.3155], ["O", 0.0001, 0.2719, 0.8015], ["Hf", 0.9363, 0.654, 0.0814], ["Hf", 0.247, 0.3943, 0.4555], ["O", 0.6701, 0.2594, 0.8238], ["N", 0.3719, 0.2843, 0.1359], ["Al", 0.1004, 0.2332, 0.68], ["O", 0.8766, 0.3098, 0.2579], ["Hf", 0.441, 0.1833, 0.2808], ["O", 0.5651, 0.9448, 0.1463], ["O", 0.2913, 0.9214, 0.03], ["O", 0.5728, 0.035, 0.8971], ["O", 0.1028, 0.8486, 0.6219], ["O", 0.5938, 0.9111, 0.5285], ["Al", 0.5744, 0.1395, 0.7682], ["Al", 0.6511, 0.0249, 0.0334], ["Hf", 0.0316, 0.5676, 0.3454], ["Al", 0.9895, 0.157, 0.9253], ["O", 0.314, 0.4724, 0.2769], ["Al", 0.3024, 0.6159, 0.5835], ["O", 0.3258, 0.458, 0.6249], ["Hf", 0.7438, 0.1774, 0.2627], ["O", 0.1177, 0.3358, 0.5596], ["O", 0.1332, 0.2502, 0.1355], ["O", 0.5312, 0.5347, 0.2547], ["Hf", 0.9527, 0.2989, 0.4441], ["Al", 0.2074, 0.9548, 0.6699], ["O", 0.0737, 0.9841, 0.412], ["N", 0.6, 0.4706, 0.6654], ["Hf", 0.7043, 0.6363, 0.273], ["O", 0.2898, 0.2421, 0.3622], ["O", 0.8775, 0.5799, 0.2474]]}, "structure_after_r2scan": {"lattice_angstrom": [[11.005, 0.021, 0.201], [0.021, 11.211, 0.184], [0.201, 0.184, 11.21]], "sites_fractional": [["O", 0.9021, 0.6588, 0.8938], ["O", 0.8722, 0.0925, 0.8333], ["O", 0.0131, 0.7329, 0.434], ["Al", 0.9907, 0.3358, 0.1393], ["O", 0.9307, 0.4848, 0.4776], ["Hf", 0.0696, 0.7254, 0.7781], ["Hf", 0.2601, 0.497, 0.824], ["O", 0.7809, 0.9431, 0.9997], ["Hf", 0.9427, 0.4283, 0.8936], ["O", 0.2498, 0.3237, 0.8331], ["O", 0.4839, 0.8163, 0.7293], ["O", 0.9369, 0.7039, 0.6677], ["N", 0.0921, 0.0594, 0.989], ["O", 0.5405, 0.507, 0.9897], ["O", 0.4445, 0.035, 0.7118], ["Hf", 0.4028, 0.8579, 0.1581], ["Al", 0.1099, 0.8943, 0.9774], ["Hf", 0.4205, 0.4581, 0.1186], ["O", 0.3108, 0.9258, 0.5496], ["Hf", 0.8206, 0.2214, 0.701], ["O", 0.2791, 0.5096, 0.0104], ["Al", 0.7986, 0.7017, 0.7668], ["Al", 0.8687, 0.7545, 0.5201], ["Al", 0.5183, 0.6533, 0.9179], ["O", 0.9914, 0.8387, 0.0975], ["O", 0.6934, 0.5032, 0.4084], ["O", 0.5867, 0.0783, 0.343], ["O", 0.7784, 0.7344, 0.1274], ["Al", 0.456, 0.9188, 0.6078], ["O", 0.1371, 0.7199, 0.9669], ["N", 0.1009, 0.3902, 0.3304], ["O", 0.2409, 0.8948, 0.8134], ["Al", 0.8422, 0.8824, 0.1293], ["O", 0.6921, 0.0889, 0.6675], ["N", 0.9626, 0.154, 0.5846], ["O", 0.4552, 0.2516, 0.7127], ["Hf", 0.6556, 0.4337, 0.852], ["O", 0.7851, 0.9716, 0.2438], ["Al", 0.4694, 0.3842, 0.6256], ["N", 0.734, 0.6735, 0.6043], ["O", 0.4769, 0.7908, 0.9795], ["Al", 0.5725, 0.4185, 0.364], ["O", 0.2062, 0.1212, 0.6964], ["O", 0.001, 0.8772, 0.8568], ["O", 0.0059, 0.4788, 0.0587], ["Hf", 0.388, 0.6447, 0.3383], ["Al", 0.9438, 0.0358, 0.4781], ["Al", 0.7193, 0.9404, 0.6264], ["Al", 0.2201, 0.6415, 0.0765], ["N", 0.4416, 0.6586, 0.5123], ["O", 0.7788, 0.4545, 0.9661], ["O", 0.3495, 0.039, 0.2053], ["Hf", 0.4095, 0.925, 0.8706], ["O", 0.3587, 0.6709, 0.1459], ["Al", 0.2274, 0.3244, 0.2337], ["Hf", 0.5532, 0.6568, 0.6565], ["O", 0.7656, 0.8641, 0.7607], ["O", 0.346, 0.1078, 0.9128], ["O", 0.7849, 0.3083, 0.5408], ["O", 0.7599, 0.762, 0.3809], ["O", 0.0832, 0.5288, 0.8199], ["O", 0.8477, 0.9162, 0.5306], ["O", 0.2188, 0.5834, 0.4497], ["O", 0.8687, 0.1343, 0.3825], ["Hf", 0.2433, 0.1137, 0.0635], ["Al", 0.3188, 0.1934, 0.7828], ["O", 0.1088, 0.6388, 0.1904], ["O", 0.4248, 0.5923, 0.8089], ["O", 0.2251, 0.6612, 0.7032], ["O", 0.5979, 0.294, 0.2808], ["O", 0.9373, 0.275, 0.0067], ["Hf", 0.7685, 0.4909, 0.5751], ["O", 0.6887, 0.1554, 0.0968], ["Al", 0.8563, 0.9405, 0.8595], ["O", 0.6568, 0.6426, 0.8328], ["Hf", 0.6391, 0.906, 0.3355], ["O", 0.5379, 0.762, 0.2859], ["O", 0.4563, 0.3765, 0.4687], ["Hf", 0.1593, 0.8493, 0.4497], ["O", 0.8259, 0.4222, 0.7426], ["O", 0.2973, 0.8056, 0.3215], ["O", 0.0009, 0.2701, 0.791], ["Hf", 0.9506, 0.656, 0.0767], ["Hf", 0.2524, 0.3899, 0.4566], ["O", 0.6626, 0.257, 0.8174], ["N", 0.3738, 0.2831, 0.1342], ["Al", 0.0846, 0.2176, 0.6642], ["O", 0.8763, 0.3112, 0.2529], ["Hf", 0.4411, 0.1758, 0.271], ["O", 0.5642, 0.9423, 0.1476], ["O", 0.2755, 0.9119, 0.0401], ["O", 0.5684, 0.0329, 0.8982], ["O", 0.1001, 0.8668, 0.6239], ["O", 0.5968, 0.9098, 0.5271], ["Al", 0.5675, 0.1351, 0.7673], ["Al", 0.6462, 0.0257, 0.0315], ["Hf", 0.0382, 0.5681, 0.348], ["Al", 0.9858, 0.1578, 0.9195], ["O", 0.3188, 0.4675, 0.2786], ["Al", 0.3004, 0.6079, 0.5826], ["O", 0.3188, 0.4543, 0.6342], ["Hf", 0.7426, 0.1761, 0.2566], ["O", 0.1176, 0.329, 0.5582], ["O", 0.1313, 0.25, 0.1404], ["O", 0.5376, 0.5338, 0.2531], ["Hf", 0.9488, 0.2978, 0.4366], ["Al", 0.2103, 0.9625, 0.6757], ["O", 0.0768, 0.988, 0.4018], ["N", 0.5957, 0.4715, 0.6667], ["Hf", 0.7112, 0.6376, 0.2745], ["O", 0.2961, 0.2386, 0.3628], ["O", 0.8862, 0.5801, 0.2474]]}, "run_times": ["r²SCAN and HSE06 on the channel's crystal in our DFT code (8 atoms): 8 s on 16 vCPUs (Intel Xeon).", "melt, quench and vibrations of the glass with PET-MAD, 6 runs (112 atoms): 1,191 to 1,265 s each on 4 vCPUs (Intel Xeon).", "r²SCAN relaxation of the glass in our DFT code, 6 runs (112 atoms): 150 to 450 s each on 16 vCPUs (AMD EPYC).", "levels of the glass in our DFT code, once with HSE06 and twice with dielectric-dependent PBE0, 6 runs (112 atoms): 351 to 1,227 s each on 16 vCPUs (AMD EPYC, Intel Xeon).", "melt and quench of the insulator on the channel with PET-MAD, 10 runs (286 atoms): 765 to 1,638 s each on 16 vCPUs (AMD EPYC, Intel Xeon).", "r²SCAN relaxation of the stack in our DFT code, 10 runs (382 atoms): 304 to 723 s each on 16 vCPUs (Intel Xeon)."]}